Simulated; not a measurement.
{"formula": "HgTeO3", "space_group": "P-1", "property": "Seebeck coefficient against doping and temperature", "of": {"carriers": "electrons"}, "method": {"name": "Boltzmann equation at a constant relaxation time, on r²SCAN's bands with spin–orbit coupling", "program": "The DFT code and BoltzTraP2 26.3.1", "known_error": "In our only tests with gaps over 1 eV in r²SCAN, on three oxides and TiCoSb, whose gaps reach 2.2 eV, it fell short of all 14 measured coefficients, typically by a third."}, "notes": ["BoltzTraP2 interpolated the bands from 350 k-points that symmetry leaves distinct, and misses further points near the edges by about 1 meV.", "Each mass is that of one parabolic band with as many electrons and the same conductivity or Seebeck coefficient.", "The values without an axis are for grains of all orientations side by side. In so low a symmetry the axes are the conductivity's principal ones, which are found anew at each doping and temperature.", "While one sign of carrier conducts, the coefficient depends on how the relaxation time changes with energy, and not on its length. The second set of values has scattering in proportion to the density of states, which in doped crystals missed measurements by more, nearly always falling short, and sometimes had the wrong sign.", "The highest power factor is sought among the dopings of 10¹⁷ to 10²¹ per cm³ that give the coefficient the carriers' own sign, and leave the Fermi level within 0.5 eV of the gap.", "Doping only moves the Fermi level in the static crystal's bands, which is crude at 10²¹ per cm³. Phonon drag and polarons are left out, and whether the crystal can be so doped or so heated isn't calculated.", "The remaining notes are on the crystal's structure and ground state.", "The gap in r²SCAN is typically 20 to 30% too narrow, by our tests."], "caution": "The crystal's structure or ground state is in some doubt; see the notes after the results.", "structure": {"cell": {"a": 6.229, "b": 7.403, "c": 7.597, "alpha": 93.35, "beta": 114.26, "gamma": 92.45}, "sites": [["Hg", "2i", 0.0497, 0.2213, 0.3432], ["Hg", "2i", 0.4324, 0.5615, 0.7324], ["Te", "2i", 0.0046, 0.3474, 0.8238], ["Te", "2i", 0.471, 0.0226, 0.7413], ["O", "2i", 0.2009, 0.5097, 0.362], ["O", "2i", 0.2023, 0.5449, 0.9841], ["O", "2i", 0.2207, 0.3228, 0.6954], ["O", "2i", 0.2523, 0.9598, 0.4854], ["O", "2i", 0.2655, 0.9448, 0.8521], ["O", "2i", 0.3652, 0.1966, 0.2215]], "relaxed_in": "r²SCAN", "starting_structure": "a calculated one from the Materials Project"}, "values": {"net_doping_per_cm3": [1e+18, 1e+19, 1e+20, 1e+21], "seebeck_coefficient_microvolt_per_K": {"300 K": [-563, -367, -185, -56], "600 K": [-663, -466, -272, -102], "900 K": [-712, -514, -318, -132]}, "seebeck_coefficient_with_scattering_by_density_of_states_microvolt_per_K": {"300 K": [-490, -294, -115, -23], "600 K": [-592, -394, -203, -61], "900 K": [-654, -456, -262, -97]}, "seebeck_coefficient_by_axis_microvolt_per_K": {"best conducting": {"300 K": [-569, -373, -190, -58], "600 K": [-670, -472, -278, -111], "900 K": [-722, -523, -327, -144]}, "second": {"300 K": [-563, -366, -184, -50], "600 K": [-656, -458, -264, -88], "900 K": [-700, -502, -305, -117]}, "third": {"300 K": [-550, -354, -173, -61], "600 K": [-663, -465, -272, -103], "900 K": [-713, -515, -318, -128]}}, "conductivity_over_relaxation_time_1e18_per_ohm_m_s": {"300 K": [0.027, 0.27, 2.5, 18], "600 K": [0.021, 0.21, 2.0, 15], "900 K": [0.017, 0.17, 1.7, 14]}, "conductivity_over_relaxation_time_by_axis_1e18_per_ohm_m_s": {"best conducting": {"300 K": [0.035, 0.35, 3.4, 25], "600 K": [0.029, 0.29, 2.8, 22], "900 K": [0.024, 0.24, 2.4, 20]}, "second": {"300 K": [0.03, 0.3, 2.8, 19], "600 K": [0.023, 0.23, 2.2, 16], "900 K": [0.018, 0.18, 1.7, 13]}, "third": {"300 K": [0.015, 0.15, 1.4, 8.4], "600 K": [0.011, 0.11, 1.1, 7.9], "900 K": [0.0091, 0.091, 0.89, 7.1]}}, "fermi_level_above_the_conduction_band_bottom_eV": {"300 K": [-0.1, -0.04, 0.03, 0.16], "600 K": [-0.27, -0.15, -0.03, 0.14], "900 K": [-0.47, -0.29, -0.11, 0.11]}, "conductivity_mass_in_electron_masses": {"300 K": [1.0, 1.1, 1.1, 1.6], "600 K": [1.3, 1.4, 1.4, 1.8], "900 K": [1.7, 1.7, 1.7, 2.1]}, "seebeck_mass_in_electron_masses": {"300 K": [1.7, 1.7, 1.8, 1.9], "600 K": [1.9, 1.9, 1.9, 1.8], "900 K": [1.8, 1.8, 1.8, 1.7]}, "highest_power_factor_over_relaxation_time_1e10_W_per_m_K2_s": {"300 K": 9.4, "600 K": 20, "900 K": 26}, "doping_at_that_power_factor_per_cm3": {"300 K": 2e+20, "600 K": 4e+20, "900 K": 5e+20}, "seebeck_coefficient_at_that_power_factor_microvolt_per_K": {"300 K": -133, "600 K": -165, "900 K": -179}, "gap_of_these_bands_eV": 2.59}, "ground_state": {"method": "r²SCAN", "program": "dft", "energy_above_hull_meV_per_atom": 12, "magnetic_order": "none"}, "notes_on_the_results": {"notes": ["The bands have a gap of 2.59 eV, against a gap of 2.62 eV without spin–orbit coupling.", "Within 0.3 eV of their bottom, the conduction bands have minima at a point near k = (−0.19, 0.38, 0.07) (2 valleys). Here k is in the reciprocal axes of the conventional cell. Valleys with a barrier of under 15 meV between them count as one.", "The remaining notes are on the crystal's structure and ground state.", "Only estimates put some other structures of this formula higher, so one may still be lower. They rest partly on a stored DFT result in the DFT code's r²SCAN+rVV10, shifted by a fit to the scale of the DFT code's r²SCAN, and partly on a structure that a learned potential relaxed, and DFT didn't."]}, "run_times": {"this_property": ["r²SCAN+SOC single point with band energies, 3 runs (20 atoms, 36 k-points): from 4 s (bands at 74 k-points) to 5 s (bands at 151 k-points) on one H100 GPU, summing to 13 s.", "r²SCAN+SOC single point with band energies (20 atoms, 36 k-points, bands at 14 k-points): 58 s on 4 vCPUs (AMD EPYC 9R45).", "BoltzTraP2, band interpolation and Boltzmann transport (20 atoms, 15 bands, 350 irreducible k-points): 9 s on 4 vCPUs (Intel Xeon).", "BoltzTraP2, band interpolation and search for valleys (20 atoms, 15 bands, 350 irreducible k-points): 5 s on 4 vCPUs (AMD EPYC).", "Together these used 4.8 vCPU-minutes and 13 s of an H100."]}}